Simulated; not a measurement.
{"formula": "Sc12Co6Sb", "space_group": "Im-3", "property": "Bader charges", "method": {"name": "r²SCAN, with Bader's analysis of the density", "program": "our DFT code", "known_error": "In our tests on over 100 crystals, our DFT code's and VASP's mean charges of an element differed by 0.01 e in the median, and by about 0.3 e at most, in perchlorates, where our DFT code's match a calculation with all the electrons."}, "notes": ["A Bader charge is not an oxidation state: in a salt it's usually smaller, and in an alloy it also counts how the atoms share the space.", "Our own script averages the atoms' charges, and gives any maximum of the density on a bond between two like atoms of a non-metal or metalloid to those atoms.", "Electrons between the atoms, as in an electride, count as an atom's unless the density has a maximum there.", "The values leave out spin–orbit coupling.", "The remaining notes are on the crystal's structure and ground state.", "r²SCAN puts the magnetic metals Cr, Fe and Co too low in energy beside many of their compounds, so one that has been made can seem unstable, most of all where that element is among its competing phases."], "caution": "Some of these results are doubtful; see the notes after them.", "structure": {"cell": {"a": 8.984}, "sites": [["Sc", "24g", 0, 0.1996, 0.2981], ["Co", "12e", 0.1189, 0, 0.5], ["Sb", "2a", 0, 0, 0]], "relaxed_in": "r²SCAN", "starting_structure": "a calculated one from the Alexandria database"}, "values": {"mean_charges_e": {"Sc": null, "Co": -1.93, "Sb": -2.18}, "mean_basin_volumes_Å3": {"Sc": 13.8, "Co": 24.0, "Sb": 41.3}, "electrons_outside_the_atoms_per_formula_unit": null}, "ground_state": {"method": "r²SCAN", "program": "our DFT code", "energy_above_hull_meV_per_atom": 42, "magnetic_order": "ferrimagnetic", "kind_of_order_is_decided_in_this_method": false}, "notes_on_the_results": {"notes": ["The density has maxima away from the nuclei, whose 1.32 electrons per formula unit belong to no atom.", "Some are so faint that a small change of the density could remove them. Sc has +1.26 e with them and about +1.15 without, so its charge is not settled.", "The basins leave out 3% of the cell, where the density is under 0.001 electrons per bohr³ or belongs to no atom.", "The remaining notes are on the crystal's structure and ground state.", "The magnetic order is undecided, since the lowest states are too close to rank with confidence. DFT often gives a metal weak moments that the real one lacks, so this one's may not be real."]}, "run_times": {"this_property": ["Our DFT code, r²SCAN single point with Bader charges (19 atoms, 256 k-points, spin-polarised): 1.7 min on 16 vCPUs (Intel Xeon)."]}}